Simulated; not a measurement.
{"formula": "Sr3TiTaO7", "space_group": "Imm2", "property": "orbital make-up of the electronic states", "method": {"name": "r²SCAN+U (U = 1.4 eV on Ti), with Löwdin's projections of the states", "program": "our DFT code", "known_error": "In our tests on eleven compounds of Cr to Ni, VASP's U, which acts on other orbitals than our DFT code's, gave the d states 1 to 9 points more of the valence edge, in one made the lowest empty state another band's, and moved the d states' centre up by up to 0.4 eV and the anion's p down by up to 0.6 in the five where those were compared, while another choice of orbitals often changes a share by 10 to 60% of itself."}, "notes": ["Our DFT code projects the states on free atoms' orbitals, made orthogonal by Löwdin's method, and our own script averages over energy, so counts and shares are approximate.", "A shell's centre is the mean energy of the middle 80% of its filled states, over all its element's atoms, and its marks are the means around their 10% and 90% points. Its count includes its share of the bonds, so a formally empty shell has one too.", "What a shell has below the lowest energy that is counted, as in the 2s bands of N, O and F, is left out, so its count can be short.", "Energies are from the Fermi level, and states are counted down to −12 eV. A shell may have gaps between its marks, so its centre is a mean and needn't be a level. Weight in a distant band can pull a mark far out, and the centre too.", "The U lowers the filled states of the shell that it acts on and raises the empty ones, so these figures depend on its size.", "Densities of states are of both spins, and are converged to about 5%, except beside narrow peaks and in dips. Those at the Fermi level are averaged over about 0.1 eV, so beside a steep edge they take in its tail.", "The rest of the states lies in shells that aren't named, such as most elements' outer s, or in no orbital, as between the atoms. Most metals' empty p shells aren't projected on, so their neighbours' counts and shares take in part of that weight.", "The empty d shell of Sr is projected on for the shares, and not for the counts.", "The d shell of Sr is wide enough to take in part of the neighbours' states, so its weight at the Fermi level can be too high.", "These states are calculated without spin–orbit coupling, which would split Ta 5d.", "The remaining notes are on the crystal's structure and ground state.", "r²SCAN+U can choose the wrong magnetic order, or give one to a crystal that really has none.", "A U can give moments to a compound with one d electron that really has none, as it does the metal SrVO₃, and VO₂, whose ions really pair.", "With a U, an order of the d orbitals can distort a crystal far more than it really does."], "caution": "The crystal's structure or ground state is in some doubt; see the notes after the results.", "values": {"filled_shells": {"Ti 3d": {"electrons_per_atom": 2.1, "centre_eV": -4.98, "lower_mark_eV": -7.1, "upper_mark_eV": -0.3}, "Ta 5d": {"electrons_per_atom": 2.6, "centre_eV": -7.22, "lower_mark_eV": -9.1, "upper_mark_eV": -1.9}, "O 2p": {"electrons_per_atom": 5.1, "centre_eV": -5.76, "lower_mark_eV": -7.9, "upper_mark_eV": -4.2}}, "states_at_the_fermi_level_per_eV_per_atom": 0.11, "mean_states_per_eV_per_atom_in_ranges_from_the_fermi_level": {"−1.5 to 0 eV": 0.056, "−0.3 to 0 eV": 0.094, "0 to 0.3 eV": 0.18, "0 to 1.5 eV": 0.36}, "shares_at_the_fermi_level_percent": {"Ti 3d": 51, "Ta 5d": 29, "O 2p": 12, "Sr 4d": 6, "the rest": 2}, "states_at_the_fermi_level_per_eV_per_atom_of_its_element": {"Sr 4d": 0.024, "Ti 3d": 0.66, "Ta 5d": 0.38, "O 2p": 0.023}}, "structure": {"cell": {"a": 3.965, "b": 3.99, "c": 20.659}, "sites": [["Sr", "2a", 0, 0, 0], ["Sr", "2a", 0, 0, 0.1726], ["Sr", "2a", 0, 0, 0.3713], ["Ti", "2a", 0, 0, 0.5827], ["Ta", "2a", 0, 0, 0.7799], ["O", "2a", 0, 0, 0.4862], ["O", "2a", 0, 0, 0.686], ["O", "2a", 0, 0, 0.8777], ["O", "2b", 0, 0.5, 0.0886], ["O", "2b", 0, 0.5, 0.2819], ["O", "2b", 0, 0.5, 0.5861], ["O", "2b", 0, 0.5, 0.7821]], "relaxed_in": "r²SCAN+U (U = 1.4 eV on Ti)", "starting_structure": "a calculated one, made by putting other elements into a structure from the Materials Project or the Crystallography Open Database and relaxing it with the learned potential PET-OMat"}, "ground_state": {"method": "r²SCAN+U", "program": "our DFT code", "energy_above_hull_meV_per_atom": 23, "magnetic_order": "ferromagnetic", "kind_of_order_is_decided_in_this_method": false}, "notes_on_the_results": {"notes": ["Within 1.5 eV of the Fermi level the density of states, per eV and atom and averaged over about 0.1 eV, is highest (0.50) at +1.40 eV. Unaveraged, it is under 0.002, as in a gap or a very light band, from about −3.56 to −1.26 eV.", "The remaining notes are on the crystal's structure and ground state.", "The crystal's structure is within 0.1 Å of space group I4mm.", "The crystal's relaxation began in space group I4mm with 12 atoms in the primitive cell, and didn't keep that symmetry.", "The magnetic order is undecided, since the lowest states are too close to rank with confidence.", "The electrons with a U may settle in several states, and this is the lowest that a search found in this cell.", "The ground state's Fermi level lies about 1.2 eV above a gap of about 2.3 eV, with 1 electron between them for every 12 atoms.", "The crystal comes out as a metal with its U, which suits insulators: a U favours moments, and an order of charges or orbitals that would open a gap can be missed."]}, "run_times": {"this_property": ["Our DFT code, r²SCAN+U single point with density of states, 2 runs (12 atoms, 9×9×9 k-mesh, 17×17×17 k-mesh for the density of states, spin-polarised): 3.0 to 4.2 min each on 16 vCPUs (AMD EPYC).", "Of these, the runs added for the analysis of the shells (methods run: r²SCAN+U) used 49 vCPU-minutes.", "Of these, the runs added for the analysis of the Fermi level (methods run: r²SCAN+U) used 67 vCPU-minutes.", "A calculation may also rest on runs that weren't added for it."]}}